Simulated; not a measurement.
{"formula": "MnW(PO4)2", "space_group": "P2_1/m", "property": "refractive index and optical absorption", "method": {"name": "r²SCAN+U by independent particles, moved to HSE06's gap, without excitons, local fields, phonons or spin–orbit coupling", "program": "dft", "known_error": "We have no test on magnets, and in our tests on 54 other crystals with direct gaps over 1.2 eV, it missed the refractive index measured below the gap by 3% on average."}, "notes": ["In a magnet one shift for all transitions is crude, and those within an ion's own shell, which colour many such crystals, are missing. If p, d or f levels of W form a band edge, spin–orbit coupling mixes them, which can brighten a weak or forbidden transition, though not one that parity forbids, and can shrink the spread between polarisations.", "Spin–orbit coupling, which is left out, may change the gap and this spectrum.", "The onsets share the error of HSE06's gap. In our tests on 44 magnetic insulators of 3d metals, HSE06 missed the measured gap, mostly an edge of absorption, by 0.7 eV on average, and was usually too wide.", "The remaining notes are on the crystal's structure and ground state.", "The gap in r²SCAN+U may be too narrow, but a U on Mo or W can also open a gap in a crystal that is really a metal.", "The magnetic orders were compared without spin–orbit coupling, which is strong on W, and can change which is lowest.", "r²SCAN+U can choose the wrong magnetic order, or give one to a crystal that really has none."], "caution": "Some of these results are doubtful; see the notes after them.", "values": {"refractive_index_at_long_wavelengths": 1.84, "electronic_permittivity": 3.39, "refractive_index_at_589_nm": 1.9, "refractive_index_at_589_nm_by_polarisation": {"at 29° from a": 1.86, "at 32° from c": 1.91, "along b": 1.92}, "birefringence_at_long_wavelengths": 0.048, "birefringence_at_589_nm": 0.056, "abbe_number": null, "onset_of_direct_absorption_at_1_per_μm_eV": 2.25, "onset_above_band_gap_eV": 0.44, "onset_of_direct_absorption_at_10_per_μm_eV": 5.32, "direct_absorption_at_589_nm_per_μm": 0.1, "efficiency_of_an_ideal_solar_cell_0.5_μm_thick_by_direct_absorption_percent": 7.5}, "structure": {"cell": {"a": 4.919, "b": 5.934, "c": 10.066, "beta": 92.6}, "sites": [["Mn", "2e", 0.0707, 0.25, 0.2234], ["W", "2e", 0.4265, 0.25, 0.7168], ["P", "2e", 0.6079, 0.25, 0.4169], ["P", "2e", 0.8658, 0.25, 0.9046], ["O", "2e", 0.1616, 0.25, 0.8685], ["O", "2e", 0.3043, 0.25, 0.3978], ["O", "2e", 0.6996, 0.25, 0.5631], ["O", "2e", 0.8369, 0.25, 0.0514], ["O", "4f", 0.2953, 0.5531, 0.1695], ["O", "4f", 0.2607, 0.5449, 0.6578]], "relaxed_in": "r²SCAN+U (U = 1.7 eV on Mn and 3 eV on W)", "starting_structure": "a calculated one from the Materials Project"}, "ground_state": {"method": "r²SCAN+U", "program": "dft", "energy_above_hull_meV_per_atom": 56, "magnetic_order": "antiferromagnetic"}, "notes_on_the_results": {"notes": ["Every transition is moved down by 0.18 eV, which makes the least direct gap 1.89 eV, as in HSE06. The band gap in HSE06 is 1.81 eV, and without phonons nothing is absorbed between the two.", "The transition across r²SCAN+U's least direct gap, at Γ, is forbidden or nearly so: its Kane energy 2|p|²/m is under 0.01 eV. No transition at that point up to 3.0 eV higher has a mean Kane energy of 1 eV.", "Direct absorption that is under 1 per μm, but can still matter in a thick piece, begins at the least direct gap of 1.89 eV.", "Some polarisation reaches 1 per μm at 2.23 eV, and each has done so by 3.11 eV. But they don't all reach it at once until 3.82 eV.", "Up to 9 eV, the mean ε₂, smoothed by 0.1 eV, has peaks of 0.35 at 3.2 eV, 0.70 at 4.0 eV, 1.5 at 5.9 eV and 2.8 at 8.3 eV.", "Light of 589 nm lies above the direct gap, so the index there is the real part of a complex one, which we haven't tested and which can change fast with the wavelength. The mean index rises by 0.0210 from 656 to 486 nm, for an Abbe number of 42.8, which doesn't count, since the crystal absorbs at or near those wavelengths.", "Sunlight (AM1.5G) offers 19.4 mA/cm² above the band gap of 1.81 eV, of which a film 500 nm thick on a mirror, with no reflection at its front, absorbs 5.5 by direct transitions. With only the radiative loss of a perfect absorber with that gap, a film's efficiency would be 7.5%.", "HSE06 can hold up moments and open a false gap in a compound of a 4d or 5d metal that is really a metal, as many ruthenates and molybdates are.", "The remaining notes are on the crystal's structure and ground state.", "The lowest calculated mixture of competing phases rests on the fitted energy of W, with which that metal's compounds are usually off by 0.1 eV for each of its atoms, and seldom by over 0.3. Alloys and other metal-rich compounds of W are left out in r²SCAN+U, and one of them might lower the mixture."]}, "run_times": {"this_property": ["HSE06 single point with band energies (24 atoms, 30 k-points, bands at 7 k-points, spin-polarised): 82 s on 16 vCPUs (AMD EPYC).", "PBEsol+U single point, 2 runs (24 atoms, 12 k-points, spin-polarised): 11 to 15 s each on 4 vCPUs.", "PBEsol+U search for the lowest filling of the orbitals (24 atoms, 12 k-points, spin-polarised, light settings): 44 s on 4 vCPUs (AMD EPYC 9R45).", "HSE06 single point with band energies (24 atoms, 30 k-points, bands at 7 k-points, spin-polarised): 91 s on 16 vCPUs (Intel Xeon 6975P-C).", "r²SCAN+U single point with independent-particle optics (24 atoms, 140 k-points, 173 bands, k·p interpolation between the k-points, spin-polarised): 2.5 min on 16 vCPUs (AMD EPYC).", "r²SCAN+U single point with independent-particle optics (24 atoms, 140 k-points, 1 k-point for the optics, 54 empty bands, spin-polarised): 1.9 min on 16 vCPUs (AMD EPYC).", "Together these used 2.0 vCPU-hours."]}}